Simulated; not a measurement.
{"formula": "GeTa2Te4", "space_group": "P2_1/c", "property": "relaxed structure and formation energy", "method": {"name": "r²SCAN+rVV10", "program": "dft", "known_error": "On layered crystals in our tests, it missed measured formation enthalpies by 0.08 eV per atom and volumes by 1.9% on average. Its competing phases and elements may have used any of our builds. Put on one zero, their energies agreed within 0.13 meV per atom in nine of ten, but about one magnetic run in fifty ended in another state."}, "notes": ["A learned potential took the relaxation's first steps, and DFT finished it. No distortion of lower symmetry was looked for, except any that an order of spins or orbitals brings, so the crystal may be unstable against one.", "The values with spin–orbit coupling rest on a further run, with no atom moved. All the others leave it out.", "The hull is built from a list of measured and predicted phases of these elements, in the same method. Most of those were relaxed by a learned potential and then loosely by DFT, which in a few left the potential's cell as it was.", "In our tests the cohesive energies of 22 transition metals missed by 0.4 eV per atom on average, and a compound carries its elements' errors in proportion.", "A label such as Ta1 counts that element's sites, in the structure's order.", "The formation energy is relative to diamond Ge, bcc Ta and trigonal Te.", "Our list of phases has no other structure of this formula, so none was compared."], "caution": "Some of these results are doubtful; see the notes after them.", "structure": {"cell": {"a": 6.471, "b": 7.904, "c": 15.128, "beta": 107.49}, "sites": [["Ge", "4e", 0.25, 0.1251, 0.2504], ["Ta", "4e", 0.1439, 0.0335, 0.7497], ["Ta", "4e", 0.3562, 0.7164, 0.75], ["Te", "4e", 0.0567, 0.2426, 0.3815], ["Te", "4e", 0.127, 0.7405, 0.3812], ["Te", "4e", 0.373, 0.5089, 0.1184], ["Te", "4e", 0.4423, 0.0088, 0.119]], "relaxed_in": "r²SCAN+rVV10", "before_relaxation": {"source": "a guess, made by putting other elements into another crystal's structure, and relaxing or resizing it with learned potentials", "space_group": "P2_1/c", "cell": {"a": 6.485, "b": 7.941, "c": 15.655, "beta": 106.65}, "sites": [["Ge", "4e", 0.25, 0.1246, 0.25], ["Ta", "4e", 0.1415, 0.0338, 0.7499], ["Ta", "4e", 0.3586, 0.717, 0.7499], ["Te", "4e", 0.0516, 0.2412, 0.3767], ["Te", "4e", 0.1236, 0.7409, 0.3766], ["Te", "4e", 0.3766, 0.5083, 0.1233], ["Te", "4e", 0.4482, 0.0082, 0.1234]]}}, "values": {"formation_energy_eV_per_atom": -0.429, "energy_above_hull_meV_per_atom": 0, "cohesive_energy_eV_per_atom": 4.82, "band_gap_eV": 0.0, "states_at_fermi_level_per_eV_per_atom": 0.03, "unenhanced_sommerfeld_coefficient_mJ_per_K2_per_mol_of_atoms": 0.07, "density_g_per_cm3": 8.51, "volume_Å3_per_atom": 26.35, "magnetic_order": "none", "formation_energy_with_spin_orbit_eV_per_atom": -0.419, "band_gap_with_spin_orbit_eV": 0.0, "states_at_fermi_level_with_spin_orbit_per_eV_per_atom": 0.03, "dimensions_of_bonding": 2, "is_polar": false, "nearest_neighbours_Å": {"Ge–Ta": 2.78, "Ge–Te": 2.8}, "neighbours": {"Ge": "4 Ta (1 at 2.78, 1 at 2.79 and 2 at 2.84 Å) and 4 Te at 2.80 Å", "Ta1 and Ta2": "2 Ge at 2.78 to 2.84 Å, 6 Te at 2.83 to 2.97 Å and 3 Ta (1 at 2.86 and 2 at 3.54 to 3.55 Å) [TaTe₆ trigonal prism]", "Te1, Te2, Te3 and Te4": "1 Ge at 2.80 Å, 3 Ta at 2.83 to 2.97 Å and 1 Te at 3.34 Å"}, "lowest_mixture_of_other_formulas": [{"formula": "TaTe2", "space_group": "C2/m", "share_of_atoms": 0.857, "formation_energy_eV_per_atom": -0.428, "structure_is_from": "the Materials Project"}, {"formula": "Ge", "share_of_atoms": 0.143}], "energy_above_that_mixture_meV_per_atom": -62}, "notes_on_the_results": {"notes": ["The states at the Fermi level are averaged over about 0.1 eV. Its bands overlap so little that this average may be what gives it most of them, so they and the Sommerfeld coefficient are only rough.", "Through its 4 Te, Ge shares edges with 6 Ta. Through its 6 Te, each Ta shares a face with 1 Ta, and edges with 3 Ge and 4 Ta.", "The strongest bonds, judged by their lengths, form layers, and the shortest contact between those is Te–Te at 3.89 Å.", "The relaxed crystal is itself among the listed phases, one built by analogy with a form of GeNb₂Te₄.", "No lower state came from starting with parallel spins.", "Any gap is under 0.05 eV, as the valence and conduction bands touch or nearly do. They are at most 0.01 eV apart.", "With spin–orbit coupling it has no gap, as the valence and conduction bands overlap by at least 0.03 eV.", "Its bands, in r²SCAN+rVV10, touch or overlap only slightly, and that functional can close a real gap."]}, "run_times": {"relaxation_and_ground_state": ["The learned potential PET-MAD, first guess at the structure, which DFT may not use (28 atoms): 12 s on 4 vCPUs (AMD EPYC).", "r²SCAN+rVV10 single point, 4 runs (28 atoms): from 14 s (12 k-points, spin-polarised) to 27 s (48 k-points, spin-polarised, light settings) on 16 vCPUs (AMD EPYC), summing to 78 s.", "r²SCAN+rVV10 relaxation, 3 runs (28 atoms): from 33 s (24 k-points, 9 steps) to 39 s (60 k-points, 5 steps) on 16 vCPUs (AMD EPYC), summing to 1.8 min.", "r²SCAN+rVV10 single point with band energies, 2 runs (28 atoms, 72 k-points): 27 s (bands at 16 k-points) and 69 s (bands at 111 k-points) on 16 vCPUs (AMD EPYC).", "r²SCAN+rVV10 single point with density of states (28 atoms, 30 k-points, 240-point k-mesh for the density of states): 63 s on 16 vCPUs (AMD EPYC).", "r²SCAN+rVV10+SOC single point with density of states (28 atoms, 30 k-points, 240-point k-mesh for the density of states): 31 min on 16 vCPUs (AMD EPYC).", "r²SCAN+rVV10+SOC single point with band energies (28 atoms, 30 k-points, bands at 13 k-points): 58 s on 16 vCPUs (AMD EPYC).", "Together these used 10 vCPU-hours."]}}